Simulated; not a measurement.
{"formula": "SrN2", "space_group": "I4/mmm", "property": "magnetic ground state among collinear orders", "method": {"name": "r²SCAN", "program": "dft", "known_error": "On metals with no moment on V to Ni or in an f shell in our tests, it told rightly whether a magnet has a net moment or is an antiferromagnet in 4 of 7, gave moments to 7 of 18 that have no magnetic order, and made weak magnets' moments several times too large."}, "notes": ["The moments are spins alone, and a site's is that within a sphere whose radius is about 0.4 of its atom's shortest bond.", "The measured crystal that matches it was made under high pressure, and may be only metastable at normal pressure.", "r²SCAN makes azides too stable beside N₂. So an azide can seem stable though the real one would release energy by giving off N₂."], "caution": "Some of these results are doubtful; see the notes after them.", "structure": {"cell": {"a": 3.832, "c": 6.302}, "sites": [["Sr", "2a", 0, 0, 0], ["N", "4e", 0, 0, 0.4001]], "relaxed_in": "r²SCAN", "starting_structure": "a measured one from the Crystallography Open Database"}, "values": {"magnetic_order": "antiferromagnetic", "kind_of_order_is_decided_in_this_method": true, "net_moment_μB_per_formula_unit": 0.0, "site_moments_μB": {"N": [0.27, -0.27]}, "list_of_orders": [{"order": "the ground state's order (spins opposed in all of the N–N pairs at 3.29 Å)", "energy_meV_per_magnetic_atom": -60}, {"order": "spins opposed in half of the N–N pairs at 3.29 Å", "energy_meV_per_magnetic_atom": -32}, {"order": "parallel spins (0.1 μB on N)", "energy_meV_per_magnetic_atom": 0}]}, "ground_state": {"method": "r²SCAN", "program": "dft", "energy_above_hull_meV_per_atom": 0}, "notes_on_the_results": {"notes": ["By their coarse meshes of k-points, the list's energies can be several meV off.", "Spins are parallel out to 1.26 Å, and opposed in all of the N–N pairs at 3.30 Å and in none at 3.83 Å. The spins form alternating (100) layers, 1.9 Å apart. Only some starts reach its moments, and DFT often gives such a metal moments that the real one lacks, so this one's may not be real.", "This is the lowest state found from five collinear starts. The list's distances and energies, per N, are from rougher runs with fewer k-points, on the structure relaxed from parallel spins. With the two compared states relaxed and with the full k-points, this state lies 65 meV per N below the state without moments.", "The ground state's bands, in r²SCAN, touch or overlap only slightly, and that functional can close a real gap."]}}